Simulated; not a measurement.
{"formula": "MgFeW2N4", "space_group": "P2_1/m", "property": "Bader charges", "method": {"name": "r²SCAN, with Bader's analysis of the density", "program": "our DFT code", "known_error": "In our tests on over 100 crystals, our DFT code's and VASP's mean charges of an element differed by 0.01 e in the median, and by about 0.3 e at most, in perchlorates, where our DFT code's match a calculation with all the electrons."}, "notes": ["Sites are numbered by element in the order of the structure's list, and are given only where an element's atoms differ by 0.05 e or more.", "A Bader charge is not an oxidation state: in a salt it's usually smaller, and in an alloy it also counts how the atoms share the space.", "Our own script averages the atoms' charges, and gives any maximum of the density on a bond between two like atoms of a non-metal or metalloid to those atoms.", "Electrons between the atoms, as in an electride, count as an atom's unless the density has a maximum there.", "The values leave out spin–orbit coupling.", "The remaining notes are on the crystal's structure and ground state.", "r²SCAN can give a metal moments that are too large, or that the real one lacks, and can choose the wrong order."], "caution": "The crystal's structure or ground state is in some doubt; see the notes after the results.", "values": {"mean_charges_e": {"Mg": 1.71, "Fe": 1.21, "W": 1.82, "N": -1.64}, "charges_of_unlike_sites_e": {"N1": -1.76, "N2": -1.52, "N3": -1.53, "N4": -1.76}, "mean_basin_volumes_Å3": {"Mg": 4.5, "Fe": 9.1, "W": 10.7, "N": 11.0}}, "structure": {"cell": {"a": 4.994, "b": 2.889, "c": 10.965, "beta": 90.82}, "sites": [["Mg", "2e", 0.2497, 0.25, 0.0001], ["Fe", "2e", 0.2214, 0.25, 0.5009], ["W", "2e", 0.243, 0.25, 0.7513], ["W", "2e", 0.2587, 0.25, 0.2489], ["N", "2e", 0.5871, 0.25, 0.1284], ["N", "2e", 0.5947, 0.25, 0.3675], ["N", "2e", 0.9059, 0.25, 0.6342], ["N", "2e", 0.9124, 0.25, 0.8716]], "relaxed_in": "r²SCAN", "starting_structure": "a calculated one from the Open Quantum Materials Database"}, "ground_state": {"method": "r²SCAN", "program": "our DFT code", "energy_above_hull_meV_per_atom": 49, "magnetic_order": "ferromagnetic", "kind_of_order_is_decided_in_this_method": false}, "notes_on_the_results": {"notes": ["The remaining notes are on the crystal's structure and ground state.", "The crystal's relaxation began in space group P-3m1 with 8 atoms in the primitive cell, and didn't keep that symmetry.", "The magnetic order is undecided, since an order that lay near or below parallel spins in rougher runs has no final run on this structure.", "Without a U, r²SCAN may turn an insulating nitride with moments into a metal: in our tests HSE06 opened a gap of over 0.3 eV in 12 of 40 such metals."]}, "run_times": {"this_property": ["Our DFT code, r²SCAN single point with Bader charges (32 atoms, 576 k-points, spin-polarised): 5.4 min on 16 vCPUs (AMD EPYC)."]}}